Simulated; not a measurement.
{"formula": "KNO2", "space_group": "Cm", "property": "spontaneous polarisation and its reversal", "method": {"name": "r²SCAN, with a search for a non-polar structure from which the Berry phase could be followed, at 0 K", "program": "The DFT code, with our own scripts for that search", "known_error": "In our tests on eight crystals a second program repeated the reference's energy within about 4 meV per atom, but those references all had sound paths to their crystals, and lay less than 200 meV per atom above them."}, "notes": ["The reference was relaxed with its symmetry held, and is given with its own axes, origin and order of sites.", "References were sought only in the crystal's primitive cell. An antipolar order that needs a larger cell wasn't tried, and could lie far lower, even below the crystal.", "The remaining notes are on the crystal's structure and ground state.", "The gap in r²SCAN is typically 20 to 30% too narrow, by our tests."], "caution": "Some of these results are doubtful; see the notes after them.", "values": {"spontaneous_polarisation_μC_per_cm2": null, "switching_barrier_upper_bound_meV_per_atom": null, "polar_well_depth_upper_bound_meV_per_atom": null, "ideal_switching_field_upper_bound_MV_per_cm": null, "reference_energy_above_the_crystal_meV_per_atom": 1232, "reference_structure": {"space_group": "Immm", "cell": {"a": 4.917, "b": 5.047, "c": 5.474}, "sites": [["K", "2a", 0, 0, 0], ["N", "2c", 0.5, 0.5, 0], ["O", "4h", 0, 0.2555, 0.5]]}}, "structure": {"cell": {"a": 6.912, "b": 5.713, "c": 4.098, "beta": 116.6}, "sites": [["K", "2a", 0, 0, 0], ["N", "2a", 0.479, 0, 0.4173], ["O", "4b", 0.0757, 0.3143, 0.566]], "relaxed_in": "r²SCAN", "starting_structure": "a calculated one from the Materials Project"}, "ground_state": {"method": "r²SCAN", "program": "dft", "energy_above_hull_meV_per_atom": 16, "magnetic_order": "none"}, "notes_on_the_results": {"notes": ["No polarisation or barrier is given. The reference is a non-polar structure halfway to the reversed crystal, but it has no gap, or one under 0.15 eV, in r²SCAN (whose gaps are usually too narrow). Each atom is taken straight to a nearby place of its kind in the reversed copy, so routes on which a group turns far, and most on which layers slide, aren't tried.", "The reference lies so high that it says little of how firmly the crystal is polar, and no depth is given for the polar well."]}, "run_times": {"this_property": ["r²SCAN relaxation (4 atoms, 120 k-points, 10 steps): 7 s on 4 vCPUs (AMD EPYC).", "r²SCAN relaxation, 2 runs (4 atoms): 8 s (576 k-points, 7 steps) and 12 s (15×15×15 k-mesh, 4 steps) on 16 vCPUs (Intel Xeon).", "Together these used 5.8 vCPU-minutes."]}}